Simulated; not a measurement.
{"formula": "BiInO3", "space_group": "Pnma", "property": "core-level shift in X-ray photoemission", "of": {"line": "O 1s", "reference": "IrO₂, in space group 136"}, "method": {"name": "r²SCAN without spin–orbit coupling, with a core electron taken out of one atom in a supercell of 80 atoms, and the valence electrons relaxed (ΔSCF). Our own script subtracts the reference crystal's result", "program": "VASP 6.6.1, with our DFT code and pydefect 0.10.1 for a charged supercell's images", "known_error": "In our tests on 16 lines of oxides with a gap, 11 shifts were 0.4 to 1.5 eV above the measured ones, by 1.1 on average, and the others, which were Ti's and those of the narrow-gap Bi₂O₂Se, were up to 0.8 below them."}, "notes": ["The hole leaves the supercell charged. The screening part includes a correction of +0.35 eV for its periodic images, with the electrons' permittivity of 5.6 to 5.8 that our DFT code gives in r²SCAN.", "Counted from the valence band's top, as the known error's measurements of such crystals are too, a shift tells as much of that top as of the atom's charge. Counted from the Fermi level, as most spectra are, the line would lie higher by up to that top's real distance from the conduction band. The top is r²SCAN's, whose error differs between kinds of state, so a small shift between two crystals with unlike tops may be the functional's.", "The sites of O are numbered as the structure lists them, and a value without a site is the mean over its atoms.", "A positive shift is a higher binding energy than the reference's. The initial-state part is from the level's depth in the ground state, and the screening part is positive where the hole is screened less well than in the reference. Satellites, vibrations and surfaces are left out.", "The level's depth is from the crystal's own cell, and the screening part from two runs of the supercell with the same settings, with the hole and without. There the hole's atom is a species of its own, and the others may have softer PAW files.", "The reference was calculated at its measured structure.", "The remaining notes are on the crystal's structure and ground state.", "A real form can lie above another if it is made at high pressure or temperature. DFT can also misrank two forms, as r²SCAN puts rutile above anatase, and hcp Co above bcc.", "With spin–orbit coupling a gap in r²SCAN is usually too narrow, so it needn't be nearer the real one than the gap without."], "values": {"binding_energy_from_the_valence_band_top_eV": 528.23, "binding_energy_shift_eV": -1.77, "initial_state_part_eV": -2.64, "screening_part_eV": 0.87, "binding_energy_from_the_valence_band_top_by_site_eV": {"O1": 528.44, "O2": 528.13}, "binding_energy_shift_by_site_eV": {"O1": -1.56, "O2": -1.87}, "initial_state_part_by_site_eV": {"O1": -2.5, "O2": -2.71}, "screening_part_by_site_eV": {"O1": 0.95, "O2": 0.83}, "counted_from": "the valence band's top", "reference_counted_from": "the Fermi level"}, "structure": {"cell": {"a": 6.038, "b": 8.125, "c": 5.6}, "sites": [["Bi", "4c", 0.0409, 0.25, 0.4881], ["In", "4a", 0, 0, 0], ["O", "4c", 0.4548, 0.25, 0.6327], ["O", "8d", 0.1842, 0.5576, 0.6701]], "relaxed_in": "r²SCAN", "starting_structure": "a calculated one from the Materials Project"}, "ground_state": {"method": "r²SCAN", "program": "our DFT code", "energy_above_hull_meV_per_atom": 36, "magnetic_order": "none"}, "notes_on_the_results": {"notes": ["The remaining notes are on the crystal's structure and ground state.", "Another structure of this formula, one from the Materials Project in space group Pna2_1, lies 8 meV per atom below the crystal.", "Without spin–orbit coupling, a wide gap in r²SCAN of an oxide of Bi is typically within about 10% of the measured edge of absorption."]}, "run_times": {"this_property": ["Our DFT code, r²SCAN DFPT permittivity and Born charges with their ground state (20 atoms, 36 k-points, further k-points of its own for the field's response): 21 s on 16 vCPUs (AMD EPYC).", "pydefect, image-charge correction: 2 s on 4 vCPUs (AMD EPYC).", "Its runs, timed or not, include those on its reference."]}}